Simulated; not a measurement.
{"material": "amorphous La₆₈Al₂₁Si₁₁ oxide", "family": "amorphous high-κ oxides", "design": {"base": "La", "second": "Si", "second_percent": 11, "third": "Al", "third_percent": 21, "fourth": null, "fourth_percent": 0, "nitrogen": 0}, "nominal_atomic_percent": {"Al": 8.22, "La": 26.61, "O": 60.86, "Si": 4.31}, "method": "One cell of this glass, which learned potentials quenched from the melt and DFT then relaxed. One cell's values scatter about the glass's. Springs kept the hot anions from pairing. So fast a quench leaves more disorder than a real glass has, and the composition may really crystallise or unmix. VASP then calculated the cells in r²SCAN+rVV10 at one k-point, without spin. A cell counts as relaxed if no force is over 0.15 eV/Å. A learned potential proposes how the ions follow a strain or a field, and directions in which it slides are pinned. That can leave one cell's modulus a fifth too high. The moduli are Voigt's averages, an upper bound. Neighbours are counted within 1.32 times the cation's usual distance to its three nearest anions, and their means are over the cations. The mean bond length averages each kind of bond's median. The formation energy is from the elements' crystals and molecules, whose runs had their own cutoff and k-meshes, with no correction. The electrons' responses are plain r²SCAN's. The spectrum is of independent electrons on a finer mesh, with the empty bands raised by HSE06's shift. Tauc's line is fitted where α is 30,000 to 200,000 per cm, and no gap is given where it ends well below the cells' lowest transitions. The index is at 633 nm, from ε∞ in a finite field, with that spectrum's dispersion.", "check_against_measurements": {"summary": "Against measurements on dense films and bulk glasses of oxides and oxynitrides, this method's mean error, and its root-mean-square error in a change, were: density 1% low and 5% (45 cases); Young's modulus 18% low and 21% (29 cases); index 1% high and 3% (34 cases); dielectric constant κ 3% low and 37% (76 cases); Tauc gap 13% low and 23% (31 cases, and 1 with no value). Over amorphous materials of all sorts, they were 1% high and 2% for 50 bond lengths, and 1% high and 13% for 53 coordination numbers. No formation energy or thermal conductivity was compared.", "properties": {"density": {"bar": "met", "least_change_taken_as_resolved": "12%"}, "Young's modulus": {"bar": "missed, with an error in a change of 21% (23% among films), against a bar of 11% and 64% for predicting no change", "least_change_taken_as_resolved": "26%"}, "refractive index": {"bar": "missed, with an error in a change of 4.1% among films, against a bar of 3.5% and 19% for predicting no change", "least_change_taken_as_resolved": "7%"}, "dielectric constant κ": {"bar": "missed, with an error in a change of 37% (45% among films), against a bar of 15% and 90% for predicting no change", "least_change_taken_as_resolved": "57%"}, "Tauc gap": {"bar": "missed, with an error in a change of 23%, against a bar of 9% and 39% for predicting no change", "least_change_taken_as_resolved": "26%"}, "mean bond length": {"bar": "missed, with an error in a change of 2.7% among films, against a bar of 2% and 22% for predicting no change", "least_change_taken_as_resolved": "4%"}, "mean coordination number": {"bar": "missed, with an error in a change of 13% (15% among films), against a bar of 10% and 69% for predicting no change", "least_change_taken_as_resolved": "17%"}}}, "known_limit": "In the comparison with measurements, five of nine films with much La or Zr had a calculated κ of 1.6 to 1.8 times the measured one, though two of LaLuO₃ had a third too little. So a rise in κ that comes from adding either may not be real.", "atoms_in_the_cell": {"Al": 8, "La": 26, "O": 59, "Si": 4}, "density_g_per_cm3": 5.384, "youngs_modulus_gpa": 74.001, "mean_coordination": 5.868, "mean_bond_length_angstrom": 2.323, "formation_energy_ev_per_atom": -3.55, "bulk_modulus_gpa": 75.304, "shear_modulus_gpa": 27.69, "failures": [], "structure_from_the_learned_potential": {"cubic_cell_side_angstrom": 11.447, "positions_angstrom": {"Al": [[6.842, 11.092, 10.268], [4.335, 3.97, 1.931], [0.754, 7.614, 2.152], [10.061, 5.918, 0.394], [0.227, 1.729, 5.948], [9.504, 6.119, 8.746], [1.787, 10.38, 1.048], [0.758, 7.546, 7.071]], "La": [[9.077, 9.068, 7.178], [3.439, 2.238, 10.372], [3.795, 10.076, 9.632], [1.742, 1.993, 2.765], [7.023, 5.748, 3.492], [8.451, 2.838, 10.056], [4.403, 7.907, 1.698], [3.381, 6.587, 8.593], [11.305, 10.414, 4.341], [0.265, 8.27, 10.129], [3.14, 5.721, 4.553], [5.617, 4.284, 7.489], [5.332, 0.419, 1.223], [7.572, 10.488, 4.061], [5.554, 2.382, 4.366], [5.004, 8.585, 6.29], [0.617, 4.225, 7.741], [8.81, 3.472, 6.354], [2.117, 5.326, 0.15], [6.98, 7.902, 9.98], [3.084, 0.663, 6.549], [8.994, 2.132, 3.198], [6.574, 0.469, 7.211], [0.12, 0.25, 8.71], [10.01, 11.125, 0.677], [10.543, 6.195, 4.451]], "O": [[5.378, 11.325, 5.05], [0.768, 0.072, 6.347], [10.784, 1.884, 10.36], [9.572, 4.4, 8.589], [1.786, 8.489, 8.191], [11.173, 1.692, 4.294], [4.569, 10.676, 7.58], [2.573, 4.374, 9.395], [10.623, 2.083, 7.309], [10.433, 9.782, 8.959], [9.472, 11.201, 2.829], [8.188, 6.993, 8.016], [3.424, 0.662, 3.696], [3.271, 11.0, 0.389], [5.42, 0.759, 10.07], [6.843, 1.092, 2.782], [1.664, 2.693, 6.253], [5.952, 9.807, 11.156], [9.457, 6.682, 10.415], [2.719, 7.342, 10.748], [10.615, 4.292, 0.038], [11.112, 6.744, 8.279], [2.007, 8.751, 1.768], [7.311, 2.649, 8.124], [1.112, 6.41, 3.36], [10.706, 8.404, 2.714], [0.682, 10.338, 11.099], [2.423, 0.681, 8.938], [3.86, 2.298, 1.321], [10.62, 2.089, 1.475], [4.932, 7.126, 3.801], [5.011, 8.237, 8.737], [3.257, 9.774, 4.977], [7.774, 1.594, 5.309], [0.91, 11.314, 2.223], [5.954, 4.019, 2.615], [6.071, 6.599, 0.534], [1.403, 2.895, 0.345], [8.0, 0.603, 11.171], [8.132, 8.168, 3.32], [4.527, 6.153, 6.576], [11.141, 8.187, 5.843], [4.838, 2.231, 6.719], [4.955, 10.033, 2.818], [7.488, 10.331, 8.846], [1.754, 6.174, 6.604], [10.765, 4.725, 6.004], [3.452, 3.601, 3.588], [9.422, 10.53, 5.489], [9.208, 6.423, 1.841], [6.594, 4.357, 5.472], [0.193, 6.75, 0.688], [3.48, 5.623, 1.925], [7.018, 9.4, 6.109], [8.976, 8.93, 0.758], [8.949, 4.421, 3.964], [7.358, 4.343, 11.33], [5.794, 5.621, 9.576], [4.66, 4.299, 0.072]], "Si": [[4.188, 10.725, 4.077], [9.179, 8.074, 2.093], [5.987, 5.174, 11.143], [11.242, 2.79, 0.176]]}}, "structure_relaxed_by_dft": {"cubic_cell_side_angstrom": 11.463, "positions_angstrom": {"Al": [[6.871, 11.137, 10.281], [4.313, 3.97, 1.917], [0.723, 7.567, 2.176], [10.051, 5.915, 0.386], [0.236, 1.74, 5.94], [9.524, 6.14, 8.749], [1.798, 10.314, 1.112], [0.758, 7.56, 7.086]], "La": [[9.089, 9.115, 7.201], [3.439, 2.301, 10.369], [3.812, 10.081, 9.672], [1.739, 1.978, 2.768], [7.007, 5.763, 3.44], [8.495, 2.869, 10.056], [4.382, 7.952, 1.706], [3.377, 6.602, 8.606], [11.302, 10.41, 4.354], [0.265, 8.273, 10.154], [3.137, 5.715, 4.55], [5.657, 4.316, 7.474], [5.322, 0.405, 1.234], [7.579, 10.505, 4.057], [5.568, 2.396, 4.355], [5.007, 8.605, 6.301], [0.604, 4.22, 7.759], [8.83, 3.447, 6.337], [2.108, 5.359, 0.164], [7.0, 7.916, 10.003], [3.1, 0.677, 6.576], [9.011, 2.142, 3.164], [6.586, 0.486, 7.216], [0.125, 0.251, 8.698], [10.025, 11.125, 0.658], [10.514, 6.213, 4.474]], "O": [[5.404, 11.36, 5.083], [0.785, 0.083, 6.323], [10.858, 1.91, 10.33], [9.591, 4.418, 8.574], [1.779, 8.513, 8.213], [11.189, 1.737, 4.286], [4.577, 10.701, 7.604], [2.539, 4.394, 9.411], [10.634, 2.08, 7.299], [10.432, 9.821, 9.021], [9.492, 11.195, 2.826], [8.217, 7.029, 8.012], [3.513, 0.693, 3.649], [3.342, 10.796, 0.485], [5.417, 0.768, 10.12], [6.864, 1.088, 2.76], [1.67, 2.702, 6.278], [6.017, 9.825, 11.165], [9.45, 6.688, 10.422], [2.706, 7.376, 10.762], [10.603, 4.289, 0.032], [11.14, 6.752, 8.297], [1.993, 8.691, 1.849], [7.339, 2.641, 8.129], [1.064, 6.346, 3.37], [10.71, 8.389, 2.736], [0.701, 10.303, 11.175], [2.425, 0.697, 8.974], [3.863, 2.289, 1.287], [10.64, 2.059, 1.446], [4.929, 7.127, 3.807], [5.019, 8.252, 8.761], [3.263, 9.833, 4.986], [7.779, 1.604, 5.291], [0.968, 11.299, 2.282], [5.934, 4.02, 2.598], [6.062, 6.61, 0.542], [1.41, 2.933, 0.378], [8.059, 0.636, 11.149], [8.131, 8.182, 3.318], [4.523, 6.18, 6.596], [11.139, 8.206, 5.863], [4.842, 2.261, 6.735], [5.035, 10.029, 2.87], [7.5, 10.39, 8.837], [1.76, 6.189, 6.62], [10.775, 4.727, 5.996], [3.433, 3.599, 3.569], [9.427, 10.587, 5.527], [9.197, 6.422, 1.833], [6.591, 4.391, 5.45], [0.167, 6.746, 0.689], [3.475, 5.633, 1.929], [7.031, 9.39, 6.103], [9.004, 8.939, 0.755], [8.939, 4.416, 3.954], [7.332, 4.324, 11.335], [5.795, 5.637, 9.581], [4.622, 4.331, 0.061]], "Si": [[4.229, 10.76, 4.091], [9.186, 8.073, 2.094], [5.972, 5.184, 11.156], [11.268, 2.8, 0.164]]}}, "run_times": ["melt and quench on the learned potential PET-MAD-S 1.6 (with VASP's single points, to correct its pressure), 6 runs (97 to 100 atoms): 3,851 to 13,198 s each on 4 vCPUs (AMD EPYC, Intel Xeon).", "r²SCAN+rVV10 relaxation in VASP, 6 runs (97 to 100 atoms): 477 to 3,428 s each on 16 vCPUs (AMD EPYC, Intel Xeon).", "r²SCAN response to a field in VASP, 4 runs (97 to 100 atoms): 2,105 to 3,480 s each on 16 vCPUs (AMD EPYC, Intel Xeon).", "r²SCAN+rVV10 force constants in VASP, 4 runs (97 to 100 atoms): 1,019 to 1,586 s each on 16 vCPUs (AMD EPYC).", "r²SCAN+rVV10 elastic constants in VASP, 6 runs (97 to 100 atoms): 1,493 to 2,544 s each on 16 vCPUs (AMD EPYC, Intel Xeon).", "HSE06 levels in VASP, 4 runs (97 to 100 atoms): 264 to 482 s each on 16 vCPUs (AMD EPYC, Intel Xeon).", "r²SCAN optical spectrum in VASP, 4 runs (97 to 100 atoms): 1,035 to 2,237 s each on 16 vCPUs (AMD EPYC, Intel Xeon)."]}